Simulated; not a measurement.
{"formula": "V2Rh9Al", "space_group": "P4/mmm", "property": "Bader charges", "method": {"name": "r²SCAN, with Bader's analysis of the density", "program": "our DFT code", "known_error": "In our tests on over 100 crystals, our DFT code's and VASP's mean charges of an element differed by 0.01 e in the median, and by about 0.3 e at most, in perchlorates, where our DFT code's match a calculation with all the electrons."}, "notes": ["Sites are numbered by element in the order of the structure's list, and are given only where an element's atoms differ by 0.05 e or more.", "A Bader charge is not an oxidation state: in a salt it's usually smaller, and in an alloy it also counts how the atoms share the space.", "Our own script averages the atoms' charges, and gives any maximum of the density on a bond between two like atoms of a non-metal or metalloid to those atoms.", "Electrons between the atoms, as in an electride, count as an atom's unless the density has a maximum there."], "values": {"mean_charges_e": {"V": 1.3, "Rh": -0.5, "Al": 1.94}, "charges_of_unlike_sites_e": {"Rh1": -0.8, "Rh2": -0.41, "Rh3": -0.4, "Rh4": -0.53}, "mean_basin_volumes_Å3": {"V": 9.0, "Rh": 15.4, "Al": 5.9}}, "structure": {"cell": {"a": 3.783, "c": 11.344}, "sites": [["V", "2g", 0, 0, 0.3281], ["Rh", "1c", 0.5, 0.5, 0], ["Rh", "2e", 0, 0.5, 0.5], ["Rh", "2h", 0.5, 0.5, 0.336], ["Rh", "4i", 0, 0.5, 0.1718], ["Al", "1a", 0, 0, 0]], "relaxed_in": "r²SCAN", "starting_structure": "a calculated one from the Alexandria database"}, "ground_state": {"method": "r²SCAN", "program": "our DFT code", "energy_above_hull_meV_per_atom": 22, "magnetic_order": "none"}, "run_times": {"this_property": ["Our DFT code, r²SCAN single point with Bader charges (12 atoms, 486 k-points): 39 s on 4 vCPUs (AMD EPYC)."]}}